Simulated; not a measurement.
{"formula": "AgAu", "space_group": "P4/mmm", "property": "electric field gradients and quadrupole couplings", "method": {"name": "r²SCAN", "program": "dft", "known_error": "These runs use's own PAW data, which differ from the ground state's."}, "notes": ["The gradients are for atoms at rest. Vzz is the tensor's principal value of largest size. A coupling is the size of eQVzz/h, for the isotope's tabulated quadrupole moment Q (Stone, IAEA, INDC(NDS)-0833, 2021).", "Spin–orbit coupling is left out, which can move the gradients at and beside Au. In our tests it moved some heavy elements' by next to nothing, and Bi's in Bi₂Se₃ by over half."], "caution": "Some of these results are doubtful; see the notes after them.", "values": {"sites": {"Ag": {"Vzz_1e21_V_per_m2": -2.39, "asymmetry": 0.0}, "Au": {"Vzz_1e21_V_per_m2": 5.87, "asymmetry": 0.0, "Vzz_axis": "along c", "isotope": "197Au", "quadrupole_coupling_size_MHz": 77.7, "highest_NQR_line_MHz": 38.8}}}, "structure": {"cell": {"a": 2.886, "c": 4.171}, "sites": [["Ag", "1a", 0, 0, 0], ["Au", "1d", 0.5, 0.5, 0.5]], "relaxed_in": "r²SCAN", "starting_structure": "a calculated one from the Alexandria database"}, "ground_state": {"method": "r²SCAN", "program": "dft", "energy_above_hull_meV_per_atom": 0, "magnetic_order": "none"}, "notes_on_the_results": {"notes": ["By Löwdin's projections in the DFT code, Au's d orbitals hold 9.79 electrons, and dxy + dx²−y² − (dxz + dyz)/2 − dz² is −0.01, with z along the axis of Vzz. These counts move charge from anions to cations, so they compare only between sites with like neighbours, and to about 0.03 electron. A positive imbalance makes Vzz more positive, but uneven p orbitals, which aren't counted, often outweigh it.", "The gradient at Au is less sure than the known error says. Those of linear gold(I) were 11 to 38% too small, and those of square-planar gold(III) up to 1.9 mm/s off, most of all where the measured one is near zero.", "At Ag, a coarser mesh of k-points may change the gradient by up to a quarter, or by 0.04 × 10²¹ V/m² where it is small."]}, "run_times": {"this_property": ["r²SCAN single point with electric field gradients (2 atoms, 27,702 k-points): 52 s on 4 vCPUs (Intel Xeon).", "r²SCAN single point with electric field gradients on a coarser k-mesh as a check (2 atoms, 10,976 k-points): 20 s on 4 vCPUs (Intel Xeon).", "r²SCAN single point (2 atoms, 5,632 k-points): 9 s on 4 vCPUs (AMD EPYC).", "Together these used 5.4 vCPU-minutes."]}}